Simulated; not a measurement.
{"series": "The ions of Mo(NtBu)ₙ(NH2)2, in the gas", "what_changes": "the number of NtBu ligands, n", "about": "These values are gathered from the members' own records, and the series may have further members that aren't given here. A pair of members is compared in the methods that have both. The methods disagree on it if two put it in opposite orders, each by more than any stated margin, and it's otherwise too close to tell if one is within that margin. Signs are counted likewise. A percentage is null where the mean size is within the margin. Agreement between methods doesn't show that they're right.", "quantities": [{"quantity": "the vertical ionisation energy, in eV", "methods_and_checks": ["Single points in PySCF, in a triple-zeta basis with diffuse functions (quadruple zeta for CCSD(T)), on ωB97X-D3(BJ) structures, with a shared spin–orbit shift and, unless the value is vertical, zero-point energy. A member may never have been made. The check that follows covers only the members that are marked as within it. On 24 measured vertical ionisation energies of transition metals' compounds (d⁰ and d¹⁰ halides and oxides, metallocenes and two carbonyls), ωB97M-V is off by a mean of 0.22 eV (2.3%), which passes the limit of 5% that was set beforehand, as do its trends."], "members": [{"member": "Mo(NH2)2", "ωB97M-V": 7.19, "PBE0-D3(BJ)": 7.22, "r²SCAN-D4": 7.23, "B2GP-PLYP-D3(BJ)": 7.21, "CCSD(T)": 7.27}, {"member": "Mo(NtBu)(NH2)2", "note": "The methods disagree on the spin of Mo(NtBu)(NH2)2: the triplet is lower in PBE0-D3(BJ) and r²SCAN-D4, by up to 0.17 eV. The relaxed Mo(NtBu)(NH2)2 is taken as the singlet in every method.", "ωB97M-V": 6.19, "PBE0-D3(BJ)": 5.9, "r²SCAN-D4": 5.75, "B2GP-PLYP-D3(BJ)": 6.04}, {"member": "Mo(NtBu)2(NH2)2", "note": "In the reference determinant of B2GP-PLYP-D3(BJ), Mo(NtBu)2(NH2)2⁺ at the neutral's structure is a mixture of spins (⟨S²⟩ is 1.07, against 0.75 for a pure doublet), which makes B2GP-PLYP-D3(BJ) less sure.", "ωB97M-V": 8.03, "PBE0-D3(BJ)": 7.69, "r²SCAN-D4": 7.49, "B2GP-PLYP-D3(BJ)": 8.42}], "agreement": {"margin": 0.05, "all methods": {"on_each_member's_sign": {"agree": 3, "disagree": 0}, "on_each_pair's_order": {"agree": 3, "disagree": 0}}, "PBE0-D3(BJ) against ωB97M-V": {"on_each_member's_sign": {"agree": 3, "disagree": 0}, "on_each_pair's_order": {"agree": 3, "disagree": 0}, "mean_difference": -0.2, "mean_absolute_difference_as_percent_of_the_mean_size": 3.1, "mean_absolute_difference_in_changes_between_members_as_percent_of_their_mean_size": 20.1}, "r²SCAN-D4 against ωB97M-V": {"on_each_member's_sign": {"agree": 3, "disagree": 0}, "on_each_pair's_order": {"agree": 3, "disagree": 0}, "mean_difference": -0.313, "mean_absolute_difference_as_percent_of_the_mean_size": 4.8, "mean_absolute_difference_in_changes_between_members_as_percent_of_their_mean_size": 31.5}, "B2GP-PLYP-D3(BJ) against ωB97M-V": {"on_each_member's_sign": {"agree": 3, "disagree": 0}, "on_each_pair's_order": {"agree": 3, "disagree": 0}, "mean_difference": 0.0867, "mean_absolute_difference_as_percent_of_the_mean_size": 2.6, "mean_absolute_difference_in_changes_between_members_as_percent_of_their_mean_size": 29.3}}}, {"quantity": "the adiabatic ionisation energy, in eV", "methods_and_checks": ["Single points in PySCF, in a triple-zeta basis with diffuse functions (quadruple zeta for CCSD(T)), on ωB97X-D3(BJ) structures, with a shared spin–orbit shift and, unless the value is vertical, zero-point energy. A member may never have been made. Each ion has the lowest form that any start reached. Other isomers weren't searched for, and may lie lower. The check that follows covers only the members that are marked as within it. On 23 measured adiabatic ionisation energies of transition metals' compounds (small oxides, carbonyls, Cp compounds and three monofluorides), ωB97M-V is off by a mean of 0.22 eV (2.9%), which passes the limit of 5% that was set beforehand, as do its trends."], "members": [{"member": "Mo(NH2)2", "ωB97M-V": 6.84, "PBE0-D3(BJ)": 6.82, "r²SCAN-D4": 6.78, "B2GP-PLYP-D3(BJ)": 6.8, "CCSD(T)": 6.9}, {"member": "Mo(NtBu)(NH2)2", "note": "The methods disagree on the spin of Mo(NtBu)(NH2)2: the triplet is lower in PBE0-D3(BJ) and r²SCAN-D4, by up to 0.17 eV. The relaxed Mo(NtBu)(NH2)2 is taken as the singlet in every method.", "ωB97M-V": 6.16, "PBE0-D3(BJ)": 5.89, "r²SCAN-D4": 5.76, "B2GP-PLYP-D3(BJ)": 5.99}, {"member": "Mo(NtBu)2(NH2)2", "note": "In the reference determinant of B2GP-PLYP-D3(BJ), Mo(NtBu)2(NH2)2⁺ is a mixture of spins (⟨S²⟩ is 1.03, against 0.75 for a pure doublet), which makes B2GP-PLYP-D3(BJ) less sure.", "ωB97M-V": 7.47, "PBE0-D3(BJ)": 7.21, "r²SCAN-D4": 7.08, "B2GP-PLYP-D3(BJ)": 7.83}], "agreement": {"margin": 0.05, "all methods": {"on_each_member's_sign": {"agree": 3, "disagree": 0}, "on_each_pair's_order": {"agree": 3, "disagree": 0}}, "PBE0-D3(BJ) against ωB97M-V": {"on_each_member's_sign": {"agree": 3, "disagree": 0}, "on_each_pair's_order": {"agree": 3, "disagree": 0}, "mean_difference": -0.183, "mean_absolute_difference_as_percent_of_the_mean_size": 2.7, "mean_absolute_difference_in_changes_between_members_as_percent_of_their_mean_size": 19.1}, "r²SCAN-D4 against ωB97M-V": {"on_each_member's_sign": {"agree": 3, "disagree": 0}, "on_each_pair's_order": {"agree": 3, "disagree": 0}, "mean_difference": -0.283, "mean_absolute_difference_as_percent_of_the_mean_size": 4.2, "mean_absolute_difference_in_changes_between_members_as_percent_of_their_mean_size": 26.0}, "B2GP-PLYP-D3(BJ) against ωB97M-V": {"on_each_member's_sign": {"agree": 3, "disagree": 0}, "on_each_pair's_order": {"agree": 3, "disagree": 0}, "mean_difference": 0.05, "mean_absolute_difference_as_percent_of_the_mean_size": 2.8, "mean_absolute_difference_in_changes_between_members_as_percent_of_their_mean_size": 40.5}}}, {"quantity": "the adiabatic electron affinity, in eV", "methods_and_checks": ["Single points in PySCF, in a triple-zeta basis with diffuse functions (quadruple zeta for CCSD(T)), on ωB97X-D3(BJ) structures, with a shared spin–orbit shift and, unless the value is vertical, zero-point energy. A member may never have been made. Each ion has the lowest form that any start reached. Other isomers weren't searched for, and may lie lower. The check that follows covers only the members that are marked as within it. On 36 measured adiabatic electron affinities of transition metals' compounds (mostly oxides and carbonyls, with only two halides), ωB97M-V is off by a mean of 0.20 eV (9.8%), which passes the limit of 12% that was set beforehand, as do its trends."], "members": [{"member": "Mo(NH2)2", "note": "In the reference determinant of B2GP-PLYP-D3(BJ), Mo(NH2)2⁻ is a mixture of spins (⟨S²⟩ is 4.19, against 3.75 for a pure quartet), which makes B2GP-PLYP-D3(BJ) less sure.", "ωB97M-V": 0.54, "PBE0-D3(BJ)": 0.3, "r²SCAN-D4": 0.26, "B2GP-PLYP-D3(BJ)": 0.42, "CCSD(T)": 0.58}, {"member": "Mo(NtBu)(NH2)2", "note": "The methods disagree on the spin of Mo(NtBu)(NH2)2: the triplet is lower in PBE0-D3(BJ) and r²SCAN-D4, by up to 0.17 eV. The relaxed Mo(NtBu)(NH2)2 is taken as the singlet in every method.", "ωB97M-V": 0.77, "PBE0-D3(BJ)": 0.77, "r²SCAN-D4": 0.78, "B2GP-PLYP-D3(BJ)": 0.67}, {"member": "Mo(NtBu)2(NH2)2", "ωB97M-V": 0.46, "PBE0-D3(BJ)": 0.29, "r²SCAN-D4": 0.26, "B2GP-PLYP-D3(BJ)": 0.02}], "agreement": {"margin": 0.05, "all methods": {"on_each_member's_sign": {"agree": 2, "disagree": 0, "too_close_to_tell": 1}, "on_each_pair's_order": {"agree": 2, "disagree": 0, "too_close_to_tell": 1}}, "PBE0-D3(BJ) against ωB97M-V": {"on_each_member's_sign": {"agree": 3, "disagree": 0}, "on_each_pair's_order": {"agree": 2, "disagree": 0, "too_close_to_tell": 1}, "mean_difference": -0.137, "mean_absolute_difference_as_percent_of_the_mean_size": 23.2, "mean_absolute_difference_in_changes_between_members_as_percent_of_their_mean_size": 77.4}, "r²SCAN-D4 against ωB97M-V": {"on_each_member's_sign": {"agree": 3, "disagree": 0}, "on_each_pair's_order": {"agree": 2, "disagree": 0, "too_close_to_tell": 1}, "mean_difference": -0.157, "mean_absolute_difference_as_percent_of_the_mean_size": 27.7, "mean_absolute_difference_in_changes_between_members_as_percent_of_their_mean_size": 93.5}, "B2GP-PLYP-D3(BJ) against ωB97M-V": {"on_each_member's_sign": {"agree": 2, "disagree": 0, "too_close_to_tell": 1}, "on_each_pair's_order": {"agree": 3, "disagree": 0}, "mean_difference": -0.22, "mean_absolute_difference_as_percent_of_the_mean_size": 37.3, "mean_absolute_difference_in_changes_between_members_as_percent_of_their_mean_size": 109.7}}}, {"quantity": "the peak of the total cross section for ionisation by electrons, in Å²", "methods_and_checks": ["The binary-encounter-Bethe (BEB) model, on PySCF's Hartree–Fock orbitals with its threshold moved to DFT's ionisation energy, or on G₀W₀'s levels from ωB97X-D3(BJ). Both have core potentials beyond Ne. On 1 measured peak cross section of a transition metal's compound, BEB on Hartree–Fock's levels is off by 0.30 Å² (2.0%), but that is too few to judge."], "members": [{"member": "Mo(NH2)2", "BEB on Hartree–Fock's levels": 10.7, "BEB on G₀W₀'s levels": 12.7}, {"member": "Mo(NtBu)(NH2)2", "note": "The methods disagree on the spin of Mo(NtBu)(NH2)2: the triplet is lower in PBE0-D3(BJ) and r²SCAN-D4, by up to 0.17 eV. The relaxed Mo(NtBu)(NH2)2 is taken as the singlet in every method.", "BEB on Hartree–Fock's levels": 23.5, "BEB on G₀W₀'s levels": 26.8}, {"member": "Mo(NtBu)2(NH2)2", "BEB on Hartree–Fock's levels": 34.3, "BEB on G₀W₀'s levels": 40.1}], "agreement": {"BEB on G₀W₀'s levels against BEB on Hartree–Fock's levels": {"on_each_member's_sign": {"agree": 3, "disagree": 0}, "on_each_pair's_order": {"agree": 3, "disagree": 0}, "mean_difference": 3.7, "mean_absolute_difference_as_percent_of_the_mean_size": 16.2, "mean_absolute_difference_in_changes_between_members_as_percent_of_their_mean_size": 16.1}}}, {"quantity": "the mean static electronic polarisability, in Å³", "methods_and_checks": ["ωB97M-V without its VV10 term, in PySCF, with all electrons in x2c-TZVPPall and diffuse functions. The polarisability is the electronic part alone, from the dipole in small static fields. The check that follows covers only the members that are marked as within it. On 16 measured polarisabilities (of hydrides, halides, three metallocenes and OsO4), ωB97M-V is off by a mean of 0.31 Å³ (3.6%), which passes the limit of 6% that was set beforehand, as do its trends."], "members": [{"member": "Mo(NH2)2", "ωB97M-V": 10.8}, {"member": "Mo(NtBu)(NH2)2", "note": "The methods disagree on the spin of Mo(NtBu)(NH2)2: the triplet is lower in PBE0-D3(BJ) and r²SCAN-D4, by up to 0.17 eV. The relaxed Mo(NtBu)(NH2)2 is taken as the singlet in every method.", "ωB97M-V": 19.4}, {"member": "Mo(NtBu)2(NH2)2", "ωB97M-V": 27.4}]}]}